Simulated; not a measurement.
{"film": "amorphous Ga–Zn oxide (Ga:Zn = 5:1)", "defect": "an oxygen vacancy", "method": "Plane-wave PAW DFT in VASP 6.6.1, with the potentials In_d, Ga_d_GW, Zn, O and H, at 450 eV, in a periodic amorphous cell of about 72 metal atoms, made self-consistent at the one k-point (¼, ¼, ¼). Each run begins with a rough one in PBEsol, which in a charged cell gives a BRMIX warning, as it starts from neutral atoms. Every run is a single point at a structure that r²SCAN relaxed in our DFT code, in a cell that a learned potential had quenched. A defect's structure is a minimum from a search about one site. It needn't be the lowest there, nor its charge the stable one. The cell has one defect for about 100 O, and a uniform background cancels any charge. Its O are matched to the perfect film's by the least movement, which also names any vacant site, and a distance from the defect is from the nearest of that site and its H. r²SCAN and LAK are meta-GGAs, and HSE06 is a screened hybrid. A shift is a core electron's binding energy, as XPS sees it, less its element's mean in the perfect cell. An initial-state shift has no hole, and is that of the depth of r²SCAN's 1s level, for the metals too. A shift with the hole comes from the cost in total energy of taking an electron from one atom's O 1s, In 3d, Ga 2p or Zn 2p shell and out of the cell, while the valence electrons relax, without spin, and the atoms and the other core electrons are held. That cost less the 1s level's depth is set against its mean over eight O, or two atoms of that metal, drawn at random from the perfect cell, and the difference is added to the initial-state shift. A defect's cell is aligned with the perfect one on the levels of the half of the atoms that lie furthest from the defect. The atoms described are any hydroxyl's O, the nearest metal to any H on metal and, where electrons are trapped, the nearby metal or pair of metals whose spheres gain most s electrons in r²SCAN. Beside an H, those must also match the metals that hold the electrons in our DFT code. If that leaves no O or no metal, the most changed one is added, which is that within 4 Å whose 1s level the defect moves most, up or down. In, Ga and Zn count as bonded to O within 2.65, 2.35 and 2.5 Å, and to H within 2.45, 2.2 and 2.25, and H to O within 1.3.", "film's_making": "The film is modelled by 8 cubic, periodic and stoichiometric cells of 174 atoms, with no surface and no hydrogen of their own. A learned potential cooled each from a melt, at 10 K/ps from 1,900 to 700 K, at no pressure. r²SCAN relaxed the cells to zero pressure, though a cube keeps a shear stress of about 1 GPa, and aged them: it put a vacancy (neutral, and +2) or a proton at each O, or a hydride beside each metal atom, relaxed, undid that and relaxed again, and kept any form that was over 0.04 eV lower with no O–O or metal–metal bond. A wider search can still find lower ones. A sputtered or ALD film isn't made so, and its structure may differ.", "known_errors": "An initial-state shift can have the wrong sign beside a defect: in our first 450 or so defects, r²SCAN's hole added 0.4 to 1.0 eV at a hydroxyl, and took 0.3 to 1.0 eV from a metal with trapped electrons, 0.2 ± 0.1 from a hydride's metal and 0.1 ± 0.2 from an O beside a vacancy. Beside a charged defect that was alone, with no free carriers, the shifts would be roughly 0.2 eV higher for each positive charge and lower for each negative one, which can be 100% of them, and that isn't added. The few drawn atoms leave the zero of the shifts with a hole unsure by about 0.04 eV, or 8% of a shift of 0.5 eV. In five defects' cells, a cutoff of 600 eV or four k-points moved r²SCAN's shifts by at most 0.01 eV, or 2% of their mean size. Between gases, such shifts were within about 5% of those of PySCF with all electrons, though each metal had only two or three gases. No larger cell was tried, and no second code has repeated a film.", "lab_check": "Against hydroxyls' measured O 1s shifts in eight crystalline hydroxides and oxyhydroxides, r²SCAN's were 14% (0.16 eV) off on average, mostly too small, which passes our bar of 25%. LAK's and HSE06's were 12% off. In amorphous InGaZnO₄, ZnGa₂O₄ and ZnAl₂O₄, seven separations of O 1s from a metal's line, less the same in that metal's own oxide, were 92% (0.23 eV) off in r²SCAN, which misses that bar, though the sources themselves scatter by 0.1 to 0.3 eV. The shifts of metal–metal bonds in GaSe and InSe had the right sign and were 33% too small, but are too few for a test. No shift at a vacancy or a hydride was checked.", "series": "XPS shifts: oxygen vacancies in amorphous Ga–Zn oxide (Ga:Zn = 5:1)", "cell": {"name": "cell 8, site 132", "atoms_with_no_defect": "Ga60 Zn12 O102", "side_Å": 12.8, "film's_density_g/cm³": 5.2}, "charge": "+2", "metals_about_the_vacant_site_in_the_perfect_film": "Ga2Zn", "atoms_within_4_Å_of_the_defect_or_described_below,_by_their_numbers_in_this_cell,_xyz_in_Å": "the vacant site: 0.00 0.00 0.00; Ga 11: 0.98 0.29 1.29; O 130: 0.68 -1.43 0.60; O 96: 1.02 1.91 0.40; Ga 39: -0.88 -2.18 0.04; O 81: -2.35 0.17 -1.40; O 138: -0.14 0.78 2.69; Zn 67: -1.40 1.92 -1.54; O 112: 0.46 1.76 -2.19; O 74: -1.11 -2.24 -1.78; O 135: -2.49 -1.77 0.80; Ga 33: 2.11 2.28 -1.33; O 155: 2.66 0.23 2.07; O 98: 3.20 0.79 -0.99; Ga 46: 0.69 0.49 -3.46; Ga 41: -3.56 -0.60 -0.19; O 114: 1.88 -0.83 -3.03; Ga 10: -2.16 -1.07 -2.88; Ga 50: 2.23 -2.97 0.73; Zn 68: -1.10 2.51 2.61; O 166: 3.11 -2.16 -0.70; Ga 5: 1.46 3.50 1.25", "atoms": [{"line": "O 1s of atom 112", "is": "the most changed O within 4 Å", "neighbours_(and_how_many_O_each_metal_has)": "Ga at 1.81 Å (4 O), Ga at 1.93 Å (5 O), Zn at 1.97 Å (4 O)", "from_the_defect_Å": 2.85, "in_the_perfect_film": "Ga at 1.79 Å (4 O), Ga at 1.93 Å (5 O), Zn at 2.00 Å (4 O)", "moved_from_there_Å": 0.13, "initial-state_shift_in_r²SCAN_eV": 0.01, "of_which_the_change_from_the_perfect_film_eV": 0.42, "shift_with_the_hole_eV": {"r²SCAN": -0.04, "LAK": -0.05, "HSE06": -0.04}}, {"line": "Ga 2p of atom 39", "is": "the most changed metal within 4 Å", "neighbours": "O at 1.82, 1.83, 1.84 and 1.93 Å; nearest metal Ga at 3.05 Å", "from_the_defect_Å": 2.35, "in_the_perfect_film": "O at 1.81, 1.84, 1.85 and 1.86 Å; nearest metal Ga at 3.09 Å", "moved_from_there_Å": 0.53, "initial-state_shift_in_r²SCAN_eV": 0.22, "of_which_the_change_from_the_perfect_film_eV": 0.66, "shift_with_the_hole_eV": {"r²SCAN": 0.24, "LAK": 0.27, "HSE06": 0.27}}], "other_atoms_within_4_Å": {"columns": "the atom (and its neighbours), its distance from the defect in Å, its initial-state shift in r²SCAN, and the change in that from the perfect film, in eV", "rows": ["Ga 11 (4 O) 1.65 0.06 0.38", "O 130 (Ga3) 1.69 0.38 0.41", "O 96 (Ga3) 2.20 -0.01 0.31", "O 81 (Ga2Zn) 2.74 -0.16 0.24", "O 138 (Ga2Zn) 2.80 0.10 0.14", "Zn 67 (4 O) 2.83 0.18 0.49", "O 74 (Ga3) 3.07 0.20 0.31", "O 135 (Ga3) 3.16 -0.05 0.13", "Ga 33 (5 O) 3.38 0.08 0.23", "O 155 (Ga2Zn) 3.38 0.09 -0.16", "O 98 (Ga2Zn) 3.44 -0.40 -0.04", "Ga 46 (4 O) 3.56 -0.28 0.12", "Ga 41 (4 O) 3.61 -0.24 0.05", "O 114 (Ga3) 3.66 -0.36 -0.06", "Ga 10 (5 O) 3.76 0.04 0.25", "Ga 50 (5 O) 3.78 0.30 0.25", "Zn 68 (4 O) 3.79 -0.18 0.29", "O 166 (Ga4, was Ga3) 3.85 0.12 0.19", "Ga 5 (4 O, was 5 O) 3.99 0.22 0.63"]}, "initial-state_shifts_in_r²SCAN_of_the_cell's_101_O": {"mean_change_from_the_perfect_film_of_the_11_within_4_Å_eV": 0.17, "greatest_eV": {"here": 0.86, "at_the_same_sites_in_the_perfect_film": 0.9}, "number_over_+0.8_eV": {"here": 2, "at_the_same_sites_in_the_perfect_film": 2}}, "rough_addition_to_the_shifts_beside_the_defect_if_it_were_alone,_with_no_background_or_free_carriers,_as_a_point_charge_in_the_film's_calculated_static_permittivity_eV": 0.47, "mean_seconds_for_one_hole_on_16_vCPUs,_with_the_last_two_starting_from_r²SCAN's_orbitals": {"the start in PBEsol": 280, "r²SCAN": 353, "LAK": 376, "HSE06": 3118}, "run_times": ["r²SCAN ground state, with core levels and field gradients, in VASP, 2 runs (173 to 174 atoms): 723 to 838 s each on 16 vCPUs (Intel Xeon).", "single points with a core hole in r²SCAN, then LAK, then HSE06, in VASP, 2 runs (173 atoms): 3,793 to 4,469 s each on 16 vCPUs (AMD EPYC, Intel Xeon).", "LAK ground state, with core levels and field gradients, in VASP (173 atoms): 578 s on 16 vCPUs (AMD EPYC).", "HSE06 ground state, with core levels and field gradients, in VASP (173 atoms): 3,927 s on 16 vCPUs (Intel Xeon)."]}